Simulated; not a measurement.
{"formula": "YNbSi", "space_group": "I4/mmm", "property": "plasma frequency and Fermi velocity", "method": {"name": "r²SCAN", "program": "The DFT code and BoltzTraP2 26.3.1", "known_error": "In our tests on 28 metals, its plasma frequencies missed the measured ones by 13% in the median and were mostly too high, most of all in the magnets Fe and FeSn, at 1.7 and 2.6 times the measured."}, "notes": ["BoltzTraP2 interpolated the bands from 546 irreducible k-points. The sums over the Fermi surface are at 300 K, without spin–orbit coupling. The plasma frequency is Drude's, unscreened. All electrons are taken to have one mean free path λ, which isn't calculated. Correlations that make electrons heavier are left out.", "These are the figures of the magnetic order that is given, and can change much with that order.", "The remaining notes are on the crystal's structure and ground state.", "r²SCAN can give a metal moments that are too large, or that the real one lacks, and can choose the wrong order."], "values": {"plasma_frequency_eV": 3.49, "rms_fermi_velocity_1e5_m_per_s": 3.88, "resistivity_times_mean_free_path_1e-16_ohm_m2": 17.1, "lowest_plasma_frequency_eV": 2.1, "highest_plasma_frequency_eV": 4.01, "resistivity_times_mean_free_path_along_best_axis_1e-16_ohm_m2": 13.5, "resistivity_times_mean_free_path_along_worst_axis_1e-16_ohm_m2": 37.7}, "structure": {"cell": {"a": 3.977, "c": 15.709}, "sites": [["Y", "4e", 0, 0, 0.176], ["Nb", "4c", 0, 0.5, 0], ["Si", "4e", 0, 0, 0.3782]], "relaxed_in": "r²SCAN", "starting_structure": "a calculated one from the Alexandria database"}, "ground_state": {"method": "r²SCAN", "program": "dft", "energy_above_hull_meV_per_atom": 39, "magnetic_order": "antiferromagnetic"}, "notes_on_the_results": {"notes": ["The plasma frequency is 4.01 eV in the ab plane and 2.10 along c, with a root mean square of 3.49. On their own k-mesh, these sums have 0.64 states per eV and atom at the Fermi level.", "The resistivity times λ is 13.5 × 10⁻¹⁶ Ω m² in the ab plane and 37.7 along c, with a harmonic mean of 17.1.", "The remaining notes are on the crystal's structure and ground state.", "The crystal lies 39 meV per atom above another structure of this formula, one from OQMD in space group P4/nmm."]}, "run_times": {"this_property": ["r²SCAN single point with band energies, 7 runs (12 atoms, 392 k-points, spin-polarised): from 23 s (bands at 44 k-points) to 50 s (bands at 320 k-points) on 16 vCPUs (AMD EPYC), summing to 4.3 min.", "BoltzTraP2, band interpolation and Boltzmann transport, 4 runs (12 atoms, 16 bands): from 4 s (44 irreducible k-points) to 9 s (546 irreducible k-points) on 4 vCPUs (AMD EPYC), summing to 25 s.", "Together these used 71 vCPU-minutes."]}}